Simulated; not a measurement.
{"formula": "CaAuBi", "space_group": "P6_3mc", "property": "band gap", "method": {"name": "HSE06, without phonons or spin–orbit coupling, but for the values that name the coupling", "program": "dft", "known_error": "In our tests HSE06 closed several narrow gaps, of up to 0.3 eV, and an optical one of 0.75 eV. A zero can also be false where the real crystal has a lower symmetry."}, "notes": ["The remaining notes are on the crystal's structure and ground state.", "A real form can lie above another if it is made at high pressure or temperature. DFT can also misrank two forms, as r²SCAN puts rutile above anatase, and hcp Co above bcc."], "structure": {"cell": {"a": 4.783, "c": 7.773}, "sites": [["Ca", "2a", 0, 0, 0], ["Au", "2b", "1/3", "2/3", 0.1755], ["Bi", "2b", "1/3", "2/3", 0.7786]], "relaxed_in": "r²SCAN+rVV10", "starting_structure": "a calculated one from the Materials Project"}, "values": {"band_gap_eV": 0.0, "band_gap_with_spin_orbit_eV": 0.0}, "ground_state": {"method": "r²SCAN+rVV10", "program": "dft", "energy_above_hull_meV_per_atom": 38, "band_gap_eV": 0.0, "band_gap_with_spin_orbit_eV": 0.0, "magnetic_order": "none"}, "notes_on_the_results": {"notes": ["The valence and conduction bands overlap, by at least 0.45 eV.", "When HSE06 is made self-consistent with spin–orbit coupling, any gap is still under 0.05 eV.", "The remaining notes are on the crystal's structure and ground state.", "The crystal lies 38 meV per atom above another structure of this formula, a measured one (COD 1510599) in space group F-43m."]}, "run_times": {"this_property": ["HSE06 single point with band energies (6 atoms, 144 k-points, bands at 3 k-points): 40 s on 16 vCPUs (AMD EPYC).", "HSE06+SOC single point with band energies (6 atoms, 144 k-points, bands at 2 k-points): 3.0 min on 16 vCPUs (AMD EPYC).", "Together these used 59 vCPU-minutes."]}}